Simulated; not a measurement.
{"formula": "Cs2TlAlF6", "space_group": "Fm-3m", "property": "elastic stiffness", "method": {"name": "r²SCAN, from the stresses under strains of about 1% with the atoms relaxed, at 0 K", "program": "dft", "known_error": "In our tests of r²SCAN on semiconductors and insulators without moments, the bulk modulus was typically 6% from the measured one (167 crystals), and the shear modulus 4%, mostly too high (57)."}, "notes": ["The constants are the independent ones, in Voigt's notation.", "The first three moduli are a polycrystal's, as Hill's means of Reuss's and Voigt's bounds, and they give the sound speeds and the Debye temperature. The hydrostatic bulk modulus is a single crystal's, in the limit of zero pressure. The minimum conductivity is Cahill's estimate of what vibrations alone would carry in the same solid fully disordered, at high temperature, and isn't the crystal's.", "An elastically stable crystal can still have unstable vibrations.", "The values leave out spin–orbit coupling.", "The remaining notes are on the crystal's structure and ground state.", "Without spin–orbit coupling, the gap in r²SCAN of a halide of Tl or Pb is typically about 10% too narrow.", "With spin–orbit coupling a gap in r²SCAN is usually too narrow, so it needn't be nearer the real one than the gap without."], "values": {"bulk_modulus_GPa": 43.2, "shear_modulus_GPa": 17.5, "young_modulus_GPa": 46.2, "poisson_ratio": 0.32, "elastically_stable": true, "elastic_constants_GPa": {"C11": 75.7, "C12": 26.9, "C44": 13.9}, "density_g_per_cm3": 5.49, "hydrostatic_bulk_modulus_GPa": 43.2, "bulk_modulus_bounds_GPa": [43.2, 43.2], "shear_modulus_bounds_GPa": [16.8, 18.1], "universal_anisotropy_index": 0.37, "bulk_over_shear_modulus": 2.47, "young_moduli_along_x_y_z_GPa": [61.6, 61.6, 61.6], "linear_compressibilities_along_x_y_z_per_TPa": [7.72, 7.72, 7.72], "longitudinal_sound_speed_km_per_s": 3.48, "transverse_sound_speed_km_per_s": 1.78, "mean_sound_speed_km_per_s": 2.0, "debye_temperature_K": 225, "minimum_lattice_thermal_conductivity_W_per_m_K": 0.56}, "structure": {"cell": {"a": 9.043}, "sites": [["Cs", "8c", 0.25, 0.25, 0.25], ["Tl", "4a", 0, 0, 0], ["Al", "4b", 0.5, 0.5, 0.5], ["F", "24e", 0.2985, 0, 0]], "relaxed_in": "r²SCAN", "starting_structure": "a calculated one from the Materials Project"}, "ground_state": {"method": "r²SCAN", "program": "dft", "energy_above_hull_meV_per_atom": 0, "magnetic_order": "none"}, "run_times": {"this_property": ["r²SCAN relaxation in a fixed cell for the elastic constants, 2 runs (10 atoms, 5×5×5 k-mesh, 4 steps): 19 to 20 s each on 4 vCPUs (Intel Xeon)."]}}